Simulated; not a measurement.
{"formula": "AuIn2S", "space_group": "R-3m", "property": "relaxed structure and formation energy", "method": {"name": "r²SCAN", "program": "dft", "known_error": "On compounds other than oxides and halides in our tests, it missed measured formation enthalpies by 0.06 eV per atom and volumes by 1.6% on average. Its competing phases and elements may have used any of our builds. Put on one zero, their energies agreed within 0.13 meV per atom in nine of ten, but about one magnetic run in fifty ended in another state."}, "notes": ["A learned potential took the relaxation's first steps, and DFT finished it. No distortion of lower symmetry was looked for, except any that an order of spins or orbitals brings, so the crystal may be unstable against one.", "The values with spin–orbit coupling rest on a further run, with no atom moved. All the others leave it out.", "The hull is built from a list of measured and predicted phases of these elements, in the same method. Most of those were relaxed by a learned potential and then loosely by DFT, which in a few left the potential's cell as it was.", "In our tests the cohesive energies of 22 transition metals missed by 0.4 eV per atom on average, and a compound carries its elements' errors in proportion.", "The states at the Fermi level are averaged over about 0.1 eV.", "The formation energy is relative to fcc Au, tetragonal In and orthorhombic S₈.", "Our list of phases has no other structure of this formula, so none was compared."], "values": {"formation_energy_eV_per_atom": -0.431, "energy_above_hull_meV_per_atom": 63, "cohesive_energy_eV_per_atom": 3.22, "band_gap_eV": 0.0, "states_at_fermi_level_per_eV_per_atom": 0.28, "unenhanced_sommerfeld_coefficient_mJ_per_K2_per_mol_of_atoms": 0.66, "density_g_per_cm3": 8.7, "volume_Å3_per_atom": 21.88, "magnetic_order": "none", "formation_energy_with_spin_orbit_eV_per_atom": -0.427, "band_gap_with_spin_orbit_eV": 0.0, "states_at_fermi_level_with_spin_orbit_per_eV_per_atom": 0.29, "dimensions_of_bonding": 3, "is_polar": false, "nearest_neighbours_Å": {"In–S": 2.8, "Au–In": 2.83}, "neighbours": {"Au": "6 In at 2.83 Å [octahedron, angles 83 to 97°]", "In": "3 S at 2.80 Å and 3 Au at 2.83 Å", "S": "6 In at 2.80 Å [SIn₆ octahedron, angles 84 to 96°]"}, "shortest_distances_of_other_pairs_Å": {"Au–Au": 3.76, "In–In": 3.76}, "lowest_mixture_of_other_formulas": [{"formula": "AuIn", "space_group": "Cmcm", "share_of_atoms": 0.5, "formation_energy_eV_per_atom": -0.28, "structure_is_from": "our own calculations"}, {"formula": "InS", "space_group": "P6_3/mmc", "share_of_atoms": 0.5, "formation_energy_eV_per_atom": -0.707, "structure_is_by_analogy": true}], "energy_above_that_mixture_meV_per_atom": 63}, "structure": {"cell": {"a": 3.756, "c": 21.487}, "sites": [["Au", "3a", 0, 0, 0], ["In", "6c", 0, 0, 0.2491], ["S", "3b", 0, 0, 0.5]], "relaxed_in": "r²SCAN", "before_relaxation": {"source": "a calculated one from the Alexandria database", "space_group": "R-3m", "cell": {"a": 3.784, "c": 21.821}, "sites": [["Au", "3a", 0, 0, 0], ["In", "6c", 0, 0, 0.2483], ["S", "3b", 0, 0, 0.5]]}}, "notes_on_the_results": {"notes": ["Through its 3 S, In shares edges with 3 In, and corners with 9 In (In–S–In 84 to 180°). That count leaves out Au.", "The InS in the mixture lies 5 meV per atom below a measured form, which is in space group Pnnm (COD 1540925).", "No moments survive from a start with parallel spins."]}, "run_times": {"relaxation_and_ground_state": ["The learned potential PET-MAD, first guess at the structure, which DFT may not use (4 atoms): 12 s on 4 vCPUs (AMD EPYC).", "r²SCAN single point, 3 runs (4 atoms): from 5 s (400 k-points, light settings) to 7 s (400 k-points, spin-polarised, light settings) on 4 vCPUs (AMD EPYC), summing to 19 s.", "r²SCAN relaxation (4 atoms, 500 k-points, 6 steps): 12 s on 4 vCPUs (AMD EPYC).", "r²SCAN relaxation (4 atoms, 2,916 k-points, 5 steps): 14 s on 16 vCPUs (AMD EPYC).", "r²SCAN single point with band energies (4 atoms, 578 k-points, bands at 267 k-points): 15 s on 4 vCPUs (AMD EPYC).", "r²SCAN single point with density of states (4 atoms, 1,728 k-points): 16 s on 4 vCPUs (AMD EPYC).", "r²SCAN+SOC single point with density of states (4 atoms, 1,728 k-points): 15 s on 16 vCPUs (AMD EPYC).", "Together these used 13 vCPU-minutes."]}}